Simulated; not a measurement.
{"formula": "Sc2PtAl", "space_group": "P4/mmm", "property": "electric field gradients and quadrupole couplings", "method": {"name": "r²SCAN", "program": "dft", "known_error": "These runs use's own PAW data, which differ from the ground state's."}, "notes": ["The gradients are for atoms at rest. Vzz is the tensor's principal value of largest size. A coupling is the size of eQVzz/h, for the isotope's tabulated quadrupole moment Q (Stone, IAEA, INDC(NDS)-0833, 2021).", "Spin–orbit coupling is left out, which can move the gradients at and beside Pt. In our tests it moved some heavy elements' by next to nothing, and Bi's in Bi₂Se₃ by over half.", "We haven't compared a gradient at Pt with measurement, so the known error doesn't cover it."], "caution": "Some of these results are doubtful; see the notes after them.", "values": {"sites": {"Sc": {"Vzz_1e21_V_per_m2": 0.7, "asymmetry": 0.0, "isotope": "45Sc", "quadrupole_coupling_size_MHz": 3.71, "highest_NQR_line_MHz": 0.795}, "Pt": {"Vzz_1e21_V_per_m2": -12.4, "asymmetry": 0.0, "Vzz_axis": "along c"}, "Al": {"Vzz_1e21_V_per_m2": 0.49, "asymmetry": 0.0, "isotope": "27Al", "quadrupole_coupling_size_MHz": 1.74, "highest_NQR_line_MHz": 0.522}}}, "structure": {"cell": {"a": 3.387, "c": 6.421}, "sites": [["Sc", "2g", 0, 0, 0.2387], ["Pt", "1c", 0.5, 0.5, 0], ["Al", "1d", 0.5, 0.5, 0.5]], "relaxed_in": "r²SCAN", "starting_structure": "a guess, made by putting other elements into a known structure and scaling its cell"}, "ground_state": {"method": "r²SCAN", "program": "dft", "energy_above_hull_meV_per_atom": 66, "magnetic_order": "none"}, "notes_on_the_results": {"notes": ["By Löwdin's projections in the DFT code, Pt's d orbitals hold 8.99 electrons, and dxy + dx²−y² − (dxz + dyz)/2 − dz² is +0.04, with z along the axis of Vzz. These counts move charge from anions to cations, so they compare only between sites with like neighbours, and to about 0.03 electron. A positive imbalance makes Vzz more positive, but uneven p orbitals, which aren't counted, often outweigh it.", "The gradient at Pt is what is left of large parts that cancel.", "At Sc and Al, a coarser mesh of k-points may change the gradient by up to a quarter, or by 0.04 × 10²¹ V/m² where it is small."]}, "run_times": {"this_property": ["r²SCAN single point with electric field gradients (4 atoms, 13,750 k-points): 50 s on 4 vCPUs (Intel Xeon).", "r²SCAN single point with electric field gradients on a coarser k-mesh as a check (4 atoms, 5,202 k-points): 40 s on 4 vCPUs (Intel Xeon).", "r²SCAN single point (4 atoms, 2,744 k-points): 14 s on 4 vCPUs (AMD EPYC).", "Together these used 6.9 vCPU-minutes."]}}